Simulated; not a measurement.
{"formula": "C6H3N2SBr", "space_group": "P-1", "property": "Bader charges", "method": {"name": "r²SCAN+rVV10, with Bader's analysis of the density", "program": "our DFT code", "known_error": "In our tests on over 100 crystals, our DFT code's and VASP's mean charges of an element differed by 0.01 e in the median, and by about 0.3 e at most, in perchlorates, where our DFT code's match a calculation with all the electrons."}, "notes": ["Sites are numbered by element in the order of the structure's list, and are given only where an element's atoms differ by 0.05 e or more.", "A Bader charge is not an oxidation state: in a salt it's usually smaller, and in an alloy it also counts how the atoms share the space.", "Our own script averages the atoms' charges, and gives any maximum of the density on a bond between two like atoms of a non-metal or metalloid to those atoms.", "The remaining notes are on the crystal's structure and ground state.", "In a crystal of molecules, the gap in r²SCAN+rVV10 was typically 35 to 45% narrower than by G₀W₀ in our tests."], "structure": {"cell": {"a": 6.982, "b": 7.142, "c": 7.582, "alpha": 68.84, "beta": 76.25, "gamma": 69.36}, "sites": [["C", "2i", 0.1661, 0.0702, 0.2378], ["C", "2i", 0.1914, 0.2553, 0.0927], ["C", "2i", 0.2012, 0.8892, 0.1953], ["C", "2i", 0.2539, 0.2609, 0.9057], ["C", "2i", 0.2625, 0.8874, 0.0043], ["C", "2i", 0.2908, 0.0762, 0.8589], ["H", "2i", 0.1224, 0.0733, 0.3839], ["H", "2i", 0.1641, 0.3949, 0.1322], ["H", "2i", 0.2769, 0.4016, 0.7961], ["N", "2i", 0.3053, 0.7253, 0.9374], ["N", "2i", 0.3563, 0.0499, 0.6852], ["S", "2i", 0.378, 0.8088, 0.7125], ["Br", "2i", 0.1789, 0.6375, 0.3869]], "relaxed_in": "r²SCAN+rVV10", "starting_structure": "a measured one from the Crystallography Open Database"}, "values": {"mean_charges_e": {"C": 0.17, "H": 0.09, "N": -1.34, "S": 1.49, "Br": -0.06}, "charges_of_unlike_sites_e": {"C1": 0.02, "C2": -0.02, "C3": -0.1, "C4": 0.0, "C5": 0.57, "C6": 0.52}, "mean_basin_volumes_Å3": {"C": 9.6, "H": 6.3, "N": 16.2, "S": 19.8, "Br": 35.1}}, "ground_state": {"method": "r²SCAN+rVV10", "program": "our DFT code", "energy_above_hull_meV_per_atom": 332, "magnetic_order": "none"}, "run_times": {"this_property": ["Our DFT code, r²SCAN+rVV10 single point with Bader charges (26 atoms, 120 k-points): 22 s on 16 vCPUs (AMD EPYC)."]}}